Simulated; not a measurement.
{"formula": "InSbSe3", "space_group": "Cmc2_1", "property": "dielectric response", "method": {"name": "r²SCAN perturbation theory for the field, and r²SCAN+rVV10 finite displacements for the vibrations, at 0 K", "program": "dft", "known_error": "In our tests against measurements, in r²SCAN, electronic permittivities of main-group and closed-shell compounds were typically 4% too high (65 crystals), and static ones from 20 to 40 were 16% off (20, mostly measured at room temperature)."}, "notes": ["In our tests on crystals that have gaps under 1.5 eV and no Pb or Bi, the electronic permittivity was up to 40% off.", "The indices and the reflectance, at normal incidence, hold well below the gap and above the vibrations, and the polarisability is by Clausius and Mossotti's relation. A single permittivity is a mean over directions, and the single index and the reflectance follow from the mean electronic permittivity. The principal indices are listed lowest first, and the birefringence is their spread.", "Tensors have x along a and y in the plane of a and b, and a Born tensor is that of the atom at its site's listed position, with a row for each direction of the field. An element's sites are numbered in the structure's order.", "The listed frequencies are harmonic, at Γ and transverse, with each degenerate set given once. Stability away from Γ wasn't calculated.", "The values leave out spin–orbit coupling."], "caution": "Some of these results are doubtful; see the notes after them.", "structure": {"cell": {"a": 3.953, "b": 19.818, "c": 6.822}, "sites": [["In", "4a", 0, 0.1587, 0], ["Sb", "4a", 0, 0.3515, 0.0042], ["Se", "4a", 0, 0.0749, 0.6716], ["Se", "4a", 0, 0.2541, 0.3499], ["Se", "4a", 0, 0.4169, 0.6603]], "relaxed_in": "r²SCAN+rVV10", "starting_structure": "a calculated one from the Alexandria database"}, "values": {"static_permittivity": 27.7, "electronic_permittivity": 11.8, "ionic_permittivity": 15.9, "refractive_index": 3.44, "principal_refractive_indices": [3.052, 3.511, 3.726], "birefringence": 0.674, "reflectance_below_the_gap": 0.302, "electronic_polarisability_Å3_per_formula_unit": 25.0, "static_permittivity_tensor": [[37.4, 0, 0], [0, 11.3, 0], [0, 0, 34.3]], "electronic_permittivity_tensor": [[13.9, 0, 0], [0, 9.32, 0], [0, 0, 12.3]], "born_charges_e": [{"site": "In", "mean": 3.56, "tensor": [[4.25, 0, 0], [0, 1.94, -0.2], [0, -0.14, 4.49]]}, {"site": "Sb", "mean": 4.09, "tensor": [[5.69, 0, 0], [0, 2.04, -0.38], [0, -0.58, 4.54]]}, {"site": "Se1", "mean": -2.45, "tensor": [[-4.3, 0, 0], [0, -0.77, 0.29], [0, 0.28, -2.28]]}, {"site": "Se2", "mean": -2.98, "tensor": [[-3.76, 0, 0], [0, -2.21, -0.03], [0, 0.94, -2.96]]}, {"site": "Se3", "mean": -2.22, "tensor": [[-1.88, 0, 0], [0, -1.0, 0.41], [0, 0.7, -3.79]]}], "infrared_active_frequencies_cm-1": [33, 47, 70, 75, 79, 88, 98, 101, 105, 120, 123, 129, 140, 141, 155, 157, 161, 163, 187, 202, 213, 225], "permittivity_that_each_adds": [0.06, 0.25, 0.0, 0.15, 1.96, 1.07, 4.52, 0.02, 0.53, 2.69, 0.09, 0.03, 2.92, 0.18, 0.19, 0.26, 0.43, 0.01, 0.23, 0.11, 0.16, 0.0], "other_optical_frequencies_cm-1": [43, 61, 108, 140, 158], "highest_polar_longitudinal_frequency_cm-1": 225}, "ground_state": {"method": "r²SCAN+rVV10", "program": "dft", "energy_above_hull_meV_per_atom": 22, "magnetic_order": "none"}, "notes_on_the_results": {"notes": ["Light that passes straight through the layers has indices of 3.511 and 3.726, which differ by 0.215. The least direct gap is only 1.15 eV in r²SCAN, whose gaps are usually too narrow, so the electronic permittivity and the figures that follow from it may be too large. In our tests r²SCAN's ε∞ was 7% above measurement in GaAs, but 29% in Cu₂O, whose band edge has d states.", "For a field straight across the layers the static permittivity is 11.3. Of the 15.9 that the ions add to the mean permittivity, 4.52 comes from the vibration at 98 cm⁻¹ (kinetic energy 86% Se and 12% Sb), 2.92 from that at 140 cm⁻¹ (72% Se, 18% Sb and 11% In) and 2.69 from that at 120 cm⁻¹ (71% Se, 17% Sb and 12% In). The lowest vibration that adds 0.1 or more is at 47 cm⁻¹ (39% In, 36% Se and 25% Sb), and adds 0.25. The polar vibrations' mean frequency, weighted by what each adds and taken over inverse squares, is 102 cm⁻¹.", "The lowest optical vibration's kinetic energy is 45% In, 32% Se and 23% Sb, and the highest one's 49% Se, 35% Sb and 16% In.", "In this method a strain lowers the structure's energy, so it is mechanically unstable, and these values are for it undistorted.", "The remaining notes are on the crystal's structure and ground state.", "The crystal lies 22 meV per atom above another structure of this formula, one from the Materials Project in space group Pnma.", "In r²SCAN+rVV10, a gap as narrow as this crystal's is often half the real one, or less."]}, "run_times": {"this_property": ["r²SCAN+rVV10 finite-difference Γ-point phonons with their ground state (10 atoms, 135 k-points): 2.5 min on 16 vCPUs (AMD EPYC).", "r²SCAN DFPT permittivity and Born charges with their ground state (10 atoms, 135 k-points, further k-points of its own for the field's response): 67 s on 16 vCPUs (AMD EPYC).", "Together these used 57 vCPU-minutes."]}}